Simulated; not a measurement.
{"formula": "Sr2UZrO6", "space_group": "P2_1/c", "property": "refractive index and optical absorption", "method": {"name": "r²SCAN+U by independent particles, moved to HSE06's gap, without excitons, local fields, phonons or spin–orbit coupling", "program": "dft", "known_error": "We have no test on magnets, and in our tests on 54 other crystals with direct gaps over 1.2 eV, it missed the refractive index measured below the gap by 3% on average."}, "notes": ["In a magnet one shift for all transitions is crude, and those within an ion's own shell, which colour many such crystals, are missing. With uranium, spin–orbit coupling could lower the edge by anything from almost nothing to about 1.2 eV, and no value from this spectrum is corrected for that. If p, d or f levels of uranium form a band edge, spin–orbit coupling mixes them, which can brighten a weak or forbidden transition, though not one that parity forbids, and can shrink the spread between polarisations. r²SCAN+U misplaces the f levels of uranium, so the transitions from or to them are unreliable.", "Spin–orbit coupling, which is left out, splits a partly filled f shell, and may change the gap and this spectrum markedly.", "The onsets share the error of HSE06's gap. We have no test on such magnets, and in our tests on four magnetic dioxides of actinides HSE06 missed the measured gap by 0.3 eV on average.", "Coordinates of k are in the reciprocal axes of the conventional cell.", "The remaining notes are on the crystal's structure and ground state.", "The ground state's moments on uranium are the spins alone, without the orbital moments that spin–orbit coupling brings. The real moments on uranium, and their order, may be quite different, or they may vanish.", "In our tests on UO₂, CeO₂ and CeF₃, the gap in r²SCAN+U was about 1 to 3 eV too narrow (against the measured gaps in Chen and Kaltsoyannis, J. Phys. Chem. C 126, 11426, 2022; Lukens et al., Chemical Science, 2023; and Itoh et al., Journal of Luminescence, 2009).", "With spin–orbit coupling a gap in r²SCAN+U is usually too narrow, so it needn't be nearer the real one than the gap without.", "r²SCAN+U can choose the wrong magnetic order, or give one to a crystal that really has none."], "caution": "The crystal's structure or ground state is in some doubt; see the notes after the results.", "values": {"refractive_index_at_long_wavelengths": 2.0, "electronic_permittivity": 4.0, "refractive_index_at_589_nm": 2.05, "refractive_index_at_589_nm_by_polarisation": {"at 14° from c": 2.04, "along b": 2.05, "at 49° from a": 2.06}, "birefringence_at_long_wavelengths": 0.011, "birefringence_at_589_nm": 0.015, "abbe_number": 23, "onset_of_direct_absorption_at_1_per_μm_eV": 2.95, "onset_above_band_gap_eV": 0.18, "onset_of_direct_absorption_at_10_per_μm_eV": 6.1, "direct_absorption_at_589_nm_per_μm": 0, "efficiency_of_an_ideal_solar_cell_0.5_μm_thick_by_direct_absorption_percent": 4.8}, "structure": {"cell": {"a": 5.93, "b": 6.008, "c": 10.303, "beta": 125.22}, "sites": [["Sr", "4e", 0.2594, 0.0405, 0.7502], ["U", "2a", 0, 0, 0], ["Zr", "2d", 0.5, 0, 0.5], ["O", "4e", 0.1642, 0.0321, 0.2591], ["O", "4e", 0.2636, 0.6992, 0.0487], ["O", "4e", 0.3547, 0.2131, 0.0497]], "relaxed_in": "r²SCAN+U (U = 1 eV on uranium)", "starting_structure": "a calculated one from the Alexandria database"}, "ground_state": {"method": "r²SCAN+U", "program": "dft", "energy_above_hull_meV_per_atom": 27, "magnetic_order": "antiferromagnetic", "kind_of_order_is_decided_in_this_method": false}, "notes_on_the_results": {"notes": ["Every transition is moved up by 1.11 eV, which makes the least direct gap 2.82 eV, as in HSE06. The band gap in HSE06 is 2.78 eV, and without phonons nothing is absorbed between the two.", "The transition across r²SCAN+U's least direct gap, at the zone-boundary point k = (0.5, 0, −1), is forbidden or nearly so: its Kane energy 2|p|²/m is under 0.01 eV. No transition at that point up to 3.0 eV higher has a mean Kane energy of 1 eV.", "Some polarisation reaches 1 per μm at 2.90 eV, and at 3.27 eV all of them do, a spread of 0.37 eV. The first polarisation lies along b and the last at 24° from a, 90° apart. In between, the strongest absorption falls back to 1.6 per μm, at 3.01 eV.", "Up to 10 eV, the mean ε₂, smoothed by 0.1 eV, has peaks of 0.73 at 3.6 eV and 5.6 at 7.4 eV.", "Sunlight (AM1.5G) offers 3.3 mA/cm² above the band gap of 2.78 eV, of which a film 500 nm thick on a mirror, with no reflection at its front, absorbs 2.1. With only the radiative loss of a perfect absorber with that gap, a film's efficiency would be 4.8%.", "The remaining notes are on the crystal's structure and ground state.", "The magnetic order is undecided, since the lowest states are too close to rank with confidence.", "The gap depends on the order: in r²SCAN+U and on the same k-points, another state, with a net moment of 2.0 μB per formula unit, has a gap that is 0.12 eV narrower."]}, "run_times": {"this_property": ["HSE06 single point with band energies (20 atoms, 24 k-points, bands at 6 k-points, spin-polarised): 15 min on 16 vCPUs (Intel Xeon).", "PBEsol+U single point, 2 runs (20 atoms, 8 k-points, spin-polarised): 27 s to 5.8 min each on 4 vCPUs (Intel Xeon).", "PBEsol+U search for the lowest filling of the orbitals (20 atoms, 8 k-points, spin-polarised, light settings): 7.2 min on 4 vCPUs (Intel Xeon).", "HSE06 single point with band energies, with its SCF unconverged, 2 runs (20 atoms, 24 k-points, bands at 6 k-points, spin-polarised): 3.9 to 6.3 min each on 16 vCPUs.", "r²SCAN+U single point with independent-particle optics, 2 runs (20 atoms, 140 k-points, spin-polarised): 3.6 min (1 k-point for the optics, 84 empty bands) and 37 min (117 empty bands, k·p interpolation between the k-points) on 16 vCPUs (Intel Xeon).", "Together these used 18 vCPU-hours."]}}